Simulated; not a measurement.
{"formula": "Hg2SnSiP4", "space_group": "I-4", "property": "spin–orbit splittings at the band edges", "method": {"name": "r²SCAN with spin–orbit coupling", "program": "dft", "known_error": "In our tests on 11 semiconductors with no atom heavier than tellurium, r²SCAN's split-off energies were typically 5% under the measured ones (in Carrier and Wei, arXiv:cond-mat/0403409), while its gaps are usually too narrow, and its spin splittings have had only one test against measurement (Sakano et al., arXiv:1205.3005)."}, "notes": ["The bands, and so the gap, were made self-consistent with spin–orbit coupling, with no atom moved."], "caution": "The crystal's structure or ground state is in some doubt; see the notes after the results.", "structure": {"cell": {"a": 5.782, "c": 11.119}, "sites": [["Hg", "2a", 0, 0, 0], ["Hg", "2c", 0, 0.5, 0.25], ["Sn", "2b", 0, 0, 0.5], ["Si", "2d", 0, 0.5, 0.75], ["P", "8g", 0.225, 0.2711, 0.6338]], "relaxed_in": "r²SCAN", "starting_structure": "a calculated one from the Open Quantum Materials Database"}, "values": {"r²SCAN_gap_without_the_coupling_eV": 0.78, "r²SCAN_gap_with_the_coupling_eV": 0.77, "valence_top_at": "Γ", "conduction_bottom_at": "Γ", "valence_split_off_energy_eV": 0.094, "valence_spin_splitting_meV": 0, "valence_spin_splitting_coefficient_α_eV_Å": 0.11, "conduction_spin_splitting_meV": 0, "conduction_spin_splitting_coefficient_α_eV_Å": 0.13}, "ground_state": {"method": "r²SCAN", "program": "dft", "energy_above_hull_meV_per_atom": 16, "magnetic_order": "none"}, "notes_on_the_results": {"notes": ["Without the coupling, the valence edge at Γ has three levels within 110 meV. With it, the second pair of levels there lies 91 meV lower than the first, and the third 167 meV lower. That fits one threefold level which the crystal field has split, with a split-off energy of 94 meV, though the levels' orbitals weren't examined.", "Without the coupling, the conduction edge isn't a threefold level that lies clear of the other bands, so it gets no split-off energy.", "Spins at the valence edge: the band's two branches lie within 1 meV of each other. Near Γ they part by 2αk, with a linear coefficient α of 0.11 eV Å across [0 0 1] and next to nothing along it. The spins turn the opposite way to k as k goes round the point, in Dresselhaus's pattern. Their component along any one axis makes up at most 50% of their squared length, with each direction of k weighted by its splitting squared. By the same measure, Rashba's pattern makes up 0%.", "Spins at the conduction edge: the band's two branches lie within 1 meV of each other. Near Γ they part by 2αk, with a linear coefficient α of 0.13 eV Å across [0 0 1] and next to nothing along it. The spins turn the opposite way to k as k goes round the point, in Dresselhaus's pattern. Their component along any one axis makes up at most 50% of their squared length, with each direction of k weighted by its splitting squared. By the same measure, Rashba's pattern makes up 0%.", "The remaining notes are on the crystal's structure and ground state.", "Without spin–orbit coupling, a narrow gap in r²SCAN of a compound of Sb, Te, Hg or Tl can be too wide as well as too narrow."]}, "run_times": {"this_property": ["r²SCAN+SOC single point with band energies (8 atoms, 75 k-points, with a search for the band edges over many further k-points): 17 s on 16 vCPUs (AMD EPYC)."]}}